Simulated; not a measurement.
{"formula": "Sr2CaBi2", "space_group": "P-3m1", "property": "lattice thermal conductivity", "of": {"temperature_K": 600}, "method": {"name": "the phonons' Boltzmann equation with three-phonon, four-phonon and isotope scattering, and wave-like tunnelling between branches, on forces from r²SCAN+rVV10", "program": "The DFT code, phono3py 4.13 and FourPhonon 1.3, with our own scripts for the force constants", "known_error": "In our test of r²SCAN near 300 K on 7 crystals with such strongly damped phonons, it was typically a factor of 1.4 from the measured value, and mostly too low."}, "notes": ["The crystal is taken as perfectly ordered, and any mixing of its elements on one kind of site, as in a solid solution, would usually lower the conductivity, and greatly if their masses differ widely.", "The conductivity is a mean over directions, for the perfect lattice as it is at 0 K, whether or not that survives to this temperature.", "The force constants were fitted to the forces in 114 randomly displaced supercells, with Born charges found by perturbation theory with r²SCAN.", "The strongest bonds set the cubic forces' share, which says little of a loosely held atom.", "The carriers' medians are weighted by the heat that each mode carries, and that of the free path needn't be the product of the other two. These medians follow whichever modes still carry the heat, so more scattering can raise them.", "Branches are counted from the lowest at each wavevector.", "The phonons' mesh has 2,475 wavevectors, and a listed mode's share of the heat is that of all its equivalent wavevectors together. The modes nearest Γ also stand for the longer waves that the mesh misses, so their shares, and those of the lowest frequencies, depend on the mesh. The four-phonon rates are sampled at random, so the lifetime and share of a mode that is scattered mostly that way can be far off.", "Tunnelling between branches is in the conductivity, and is left out of the shares of the heat and of the medians.", "Wavevectors q are in the reciprocal axes of the conventional cell.", "The vibrations are calculated without spin–orbit coupling, which can shift them with such heavy atoms.", "The remaining notes are on the crystal's structure and ground state.", "The ground state's two gaps alone don't show whether spin–orbit coupling has inverted the bands.", "Without spin–orbit coupling, the gap in r²SCAN+rVV10 of a compound of Pb, Bi or Po can be far wider than the real one, as it is in PbTe and Bi₂Te₃.", "With spin–orbit coupling a gap in r²SCAN+rVV10 is usually too narrow, unless the bands are inverted, so it needn't be nearer the real one than the gap without."], "caution": "Some of these results are doubtful; see the notes after them.", "structure": {"cell": {"a": 5.554, "c": 7.14}, "sites": [["Sr", "2d", "1/3", "2/3", 0.3107], ["Ca", "1a", 0, 0, 0], ["Bi", "2d", "1/3", "2/3", 0.7955]], "relaxed_in": "r²SCAN+rVV10", "starting_structure": "a guess, made by putting other elements into another crystal's structure, and relaxing or resizing it with learned potentials"}, "values": {"conductivity_W_per_m_K": 0.7, "conductivity_by_axis_W_per_m_K": {"a": 0.67, "b": 0.67, "c": 0.76}, "isotopically_pure_conductivity_W_per_m_K": 0.7, "conductivity_in_100_nm_grains_W_per_m_K": 0.59, "conductivity_by_axis_within_one_100_nm_grain_W_per_m_K": {"a": 0.58, "b": 0.58, "c": 0.61}, "frequency_below_which_heat_is_carried_in_100_nm_grains_cm-1": {"50%": 36, "90%": 124}, "percent_of_heat_by_the_lowest_three_branches_in_100_nm_grains": 69, "lattice_thermal_diffusivity_mm2_per_s": 0.65, "isochoric_heat_capacity_MJ_per_m3_K": 1.08, "heat_carriers": {"median_free_path_nm": 8.8, "median_speed_km_per_s": 1.7, "median_lifetime_ps": 4.8, "percent_of_heat_capacity_that_carries_half_the_heat": 1.2}, "frequency_below_which_heat_is_carried_cm-1": {"50%": 29, "90%": 117}, "percent_of_heat_by_frequency_cm-1": {"0 to 20": 33, "20 to 40": 33, "40 to 60": 12, "60 to 80": 5, "80 to 100": 4, "100 to 120": 4, "120 to 140": 5, "over 140": 5}, "percent_of_heat_by_branch": {"1": 17, "2": 34, "3": 25, "4": 2, "5": 3, "6": 3, "7 to 15": 17}, "modes_that_carry_the_most_heat": [{"branch": 3, "at": "q = (1/15, 0, 0)", "equivalent_wavevectors": 6, "frequency_cm-1": 14, "speed_km_per_s": 3.1, "lifetime_ps": 27, "percent_of_heat": 4.4}, {"branch": 2, "at": "q = (1/15, 0, 0)", "equivalent_wavevectors": 6, "frequency_cm-1": 9, "speed_km_per_s": 2.0, "lifetime_ps": 53, "percent_of_heat": 3.6}, {"branch": 3, "at": "q = (0, 1/15, 1/11)", "equivalent_wavevectors": 6, "frequency_cm-1": 21, "speed_km_per_s": 3.2, "lifetime_ps": 20, "percent_of_heat": 3.0}, {"branch": 2, "at": "q = (1/15, 0, 1/11)", "equivalent_wavevectors": 6, "frequency_cm-1": 12, "speed_km_per_s": 2.0, "lifetime_ps": 51, "percent_of_heat": 3.0}, {"branch": 2, "at": "q = (1/15, 1/15, 0)", "equivalent_wavevectors": 6, "frequency_cm-1": 16, "speed_km_per_s": 2.0, "lifetime_ps": 44, "percent_of_heat": 2.1}, {"branch": 1, "at": "q = (0, 0, 1/11)", "equivalent_wavevectors": 2, "frequency_cm-1": 8, "speed_km_per_s": 1.9, "lifetime_ps": 89, "percent_of_heat": 1.9}, {"branch": 2, "at": "q = (0, 0, 1/11)", "equivalent_wavevectors": 2, "frequency_cm-1": 8, "speed_km_per_s": 1.9, "lifetime_ps": 89, "percent_of_heat": 1.9}, {"branch": 3, "at": "q = (1/15, 1/15, 1/11)", "equivalent_wavevectors": 12, "frequency_cm-1": 28, "speed_km_per_s": 3.0, "lifetime_ps": 7.8, "percent_of_heat": 1.7}], "heat_capacity_weighted_anharmonic_linewidth_percent_of_frequency": 7.6, "cubic_forces_at_classical_thermal_displacements_percent_of_harmonic": 28, "four_phonon_percent_of_heat_carrying_phonons_scattering": 18, "tunnelling_percent_of_conductivity": 19}, "ground_state": {"method": "r²SCAN+rVV10", "program": "dft", "energy_above_hull_meV_per_atom": 64, "magnetic_order": "none"}, "notes_on_the_results": {"notes": ["The conductivity would be 18% higher without four-phonon scattering, and unchanged in the relaxation-time approximation.", "Our own correction for the longest sound waves, which phono3py's mesh samples poorly, gives 9% of the conductivity.", "The grains' walls are taken to scatter every phonon. The conductivity in grains includes 0.13 W/(m K) of tunnelling, which was calculated again with the walls' scattering added to the modes' widths. The values by axis within one grain include tunnelling.", "Tunnelling isn't calculated again for the mean values without four-phonon scattering and with one isotope of each element, but is held at 0.13 W/(m K).", "By the fitted force constants, the lowest optical mode at Γ is 57 cm⁻¹, moving the atoms mostly perpendicular to c, with 77% of its kinetic energy on Bi and 23% on Sr; and the lowest mode of the waves that double the cell, at A, is 34 cm⁻¹, moving the atoms mostly perpendicular to c, with 72% of its kinetic energy on Bi and 21% on Sr. Under 40 cm⁻¹ the fit can be off by tens of cm⁻¹, and can hide a weak instability. A mode can be low because its atoms are heavy, so these shares needn't show which atom is held most loosely.", "At 600 K its phonons are strongly damped. Heat then also shifts their frequencies, which is left out, and can change the value by a third or more.", "A separate calculation of its harmonic spectrum, by frozen waves, found no imaginary mode at its own wavevectors."]}, "run_times": {"this_property": ["Drawing of randomly displaced supercells: 1 s on 4 vCPUs (Intel Xeon).", "r²SCAN+rVV10 single point, 68 runs: from 6 s (25 atoms, 2×2×2 k-mesh) to 19 s (30 atoms, 12 k-points) on 16 vCPUs, summing to 10 min.", "r²SCAN+rVV10 single point, 50 runs: from 9 s (20 atoms, 6 k-points) to 50 s (20 atoms, 12 k-points) on 4 vCPUs, summing to 18 min.", "r²SCAN DFPT permittivity and Born charges with their ground state (5 atoms, 288 k-points, further k-points of its own for the field's response): 22 s on 16 vCPUs (AMD EPYC).", "phono3py and FourPhonon, phonon Boltzmann transport with three-phonon scattering and randomly sampled four-phonon processes, after a fit of force constants to given forces (5 atoms, 2,475 three-phonon q-points): 2.9 min on 16 vCPUs (AMD EPYC).", "Together these used 4.8 vCPU-hours."]}}